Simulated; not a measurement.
{"formula": "SrCoRuAs2", "space_group": "I-4m2", "property": "electric field gradients and quadrupole couplings", "method": {"name": "r²SCAN", "program": "dft", "known_error": "In our tests on 74 crystals, 83 quadrupole couplings of various elements lay typically 10% from the measured ones, and within 25% four times in five, though small ones can be far off."}, "notes": ["The gradients are for atoms at rest. Vzz is the tensor's principal value of largest size. A coupling is the size of eQVzz/h, for the isotope's tabulated quadrupole moment Q (Stone, IAEA, INDC(NDS)-0833, 2021).", "The remaining notes are on the crystal's structure and ground state.", "r²SCAN puts the magnetic metals Cr, Fe and Co too low in energy beside many of their compounds, so one that has been made can seem unstable, most of all where that element is among its competing phases."], "caution": "Some of these results are doubtful; see the notes after them.", "structure": {"cell": {"a": 3.969, "c": 12.112}, "sites": [["Sr", "2a", 0, 0, 0], ["Co", "2c", 0, 0.5, 0.25], ["Ru", "2d", 0, 0.5, 0.75], ["As", "4e", 0, 0, 0.3568]], "relaxed_in": "r²SCAN", "starting_structure": "a calculated one, made by putting other elements into a structure from the Materials Project or the Crystallography Open Database and relaxing it with the learned potential PET-OMat"}, "values": {"sites": {"Sr": {"Vzz_1e21_V_per_m2": -3.37, "asymmetry": 0.0, "isotope": "87Sr", "quadrupole_coupling_size_MHz": 24.9, "highest_NQR_line_MHz": 4.15}, "Co": {"Vzz_1e21_V_per_m2": -1.1, "asymmetry": 0.0, "isotope": "59Co", "quadrupole_coupling_size_MHz": 11.2, "highest_NQR_line_MHz": 2.39}, "Ru": {"Vzz_1e21_V_per_m2": 1.52, "asymmetry": 0.0, "isotope": "101Ru", "quadrupole_coupling_size_MHz": 17.0, "highest_NQR_line_MHz": 5.09}, "As": {"Vzz_1e21_V_per_m2": 2.51, "asymmetry": 0.29, "Vzz_axis": "at right angles to c", "isotope": "75As", "quadrupole_coupling_size_MHz": 18.8, "highest_NQR_line_MHz": 9.55}}}, "ground_state": {"method": "r²SCAN", "program": "dft", "energy_above_hull_meV_per_atom": 21, "magnetic_order": "none"}, "notes_on_the_results": {"notes": ["By Löwdin's projections, As's p orbital along the axis of Vzz holds 1.24 electrons, and the two across it 1.21 each on average. These counts move charge from anions to cations, so they compare only between sites with like neighbours, and to about 0.03 electron. In our tests an imbalance of under 0.2 electron followed the gradient poorly.", "At Sr, Co and Ru, a coarser mesh of k-points may change the gradient by up to a quarter, or by 0.04 × 10²¹ V/m² where it is small."]}, "run_times": {"this_property": ["r²SCAN single point with electric field gradients, 2 runs (5 atoms): 35 s (1,944 k-points) and 68 s (3,969 k-points) on 4 vCPUs (AMD EPYC).", "r²SCAN single point (5 atoms, 972 k-points): 29 s on 4 vCPUs (AMD EPYC).", "Together these used 8.8 vCPU-minutes."]}}